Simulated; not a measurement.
{"formula": "Ag6SiO4(SeO4)", "space_group": "I4_1/amd", "property": "point defect", "of": {"defect": "Cl on O's site", "site": ["O", "16h", 0, 0.0577, 0.8231]}, "method": {"name": "r²SCAN supercell at one k-point, searched from several starting structures in PBEsol, relaxed in VASP, given its energies by single points in our DFT code, corrected for its size, and set against HSE06's band edges", "program": "VASP 6.6.1 for the supercells' structures, with our DFT code for their energies, our DFT code for the band edges and the permittivity, and pydefect 0.10.1 for the correction", "known_error": "Twenty donors' levels were 0.15 eV from measured ones on average, but the seven deeper than 0.1 eV were 0.4 off and the worst 1.4; formation energies were 0.5 eV off for Schottky and Frenkel pairs, nearly all in halides, and a like calculation of neutral oxygen vacancies was 0.8 eV off; those tests had no host whose gap r²SCAN closes. All those tests but the oxygen vacancies' had VASP's energies for the supercells, and not our DFT code's. The cells weren't relaxed again in our DFT code, which would usually change the energies only slightly."}, "notes": ["The remaining notes are on the crystal's structure and ground state.", "r²SCAN puts Cu's and Ag's filled d levels too high, so such a compound's gap is typically 0.8 to 1.5 eV too narrow, and can close."], "caution": "Some of these results are doubtful; see the notes after them.", "values": {"host_band_gap_eV": 0.81, "stable_charges": [1, 0], "further_charges_may_be_stable": true, "transition_levels": [{"charges": "+1/0", "above_valence_band_eV": 0.65, "below_conduction_band_eV": 0.16, "kind": "shallow donor"}], "formation_energy_with_fermi_level_at_valence_band_top_eV": {"+1": 1.71, "0": 2.36}, "formation_energy_with_fermi_level_in_mid_gap_eV": 2.12, "growth_for_these_energies": {"chemical_potentials_from_elements_at_0_K_eV": {"Cl": -1.27, "O": -0.47}, "in_equilibrium_with": ["solid AgCl from the Materials Project", "solid Ag₃O from the Materials Project", "solid SiO₂ from the Materials Project", "solid Ag₂SeO₃ from the Materials Project"]}}, "structure": {"origin_choice": 2, "cell": {"a": 7.024, "c": 18.122}, "sites": [["Ag", "8e", 0, 0.25, 0.111], ["Ag", "16f", 0.2022, 0, 0], ["Si", "4a", 0, 0.75, 0.125], ["Se", "4b", 0, 0.25, 0.375], ["O", "16h", 0, 0.057, 0.4268], ["O", "16h", 0, 0.0577, 0.8231]], "relaxed_in": "r²SCAN", "starting_structure": "a guess, made by putting other elements into another crystal's structure, and relaxing or resizing it with learned potentials"}, "ground_state": {"method": "r²SCAN", "program": "our DFT code", "energy_above_hull_meV_per_atom": 0, "magnetic_order": "none"}, "notes_on_the_results": {"notes": ["Charges from +1 to −1 were calculated, in a supercell of 64 atoms whose images lie 9.9 Å apart. There, at one mean-value k-point, away from Γ, VASP relaxed ten defect structures with PBEsol, and then, with r²SCAN, the best at each charge that the defect held. A relaxation stops, often at its first step in the second functional, once it is predicted to gain under 4 meV more in the first or 8 meV in the second, and that gain is counted. One that runs out of steps may have up to 50 meV left. The size correction (after Kumagai and Oba) uses a static permittivity of 8.2 to 9.0 by axis, from our DFT code's perturbation theory with r²SCAN. That functional gives this crystal next to no gap, so the permittivity is a rough one, from a coarse k-mesh that avoids the points of high symmetry. Of two sites it is on the one that is lowest at a charge of +1, by 0.54 eV in PBEsol. Its other charges were started only there, and on another site its levels may differ.", "Aligned by the mean electrostatic potential, HSE06's valence-band top lies 0.68 eV below r²SCAN's, and its conduction-band bottom 0.12 eV above r²SCAN's, whose gap is 0.01 eV with the supercell's settings. Since its bands meet or nearly do, r²SCAN's edges needn't be the same states as HSE06's, so whatever rests on them is rough. Unless it is said below, a deep level stays put while those edges move, so its depth changes by that edge's shift.", "The formation energies and levels are from single points in our DFT code with r²SCAN, at the same k-point, on the structures that VASP relaxed: the perfect cell's and the defect's at a charge of +1. The elements' energies are our DFT code's too, as the chemical potentials are. The structures, the spins, the orbitals that decide which states count and the band masses are VASP's. So are r²SCAN's own gap and band edges above.", "The level (+1/0) is shallow: no deeper state of its electron was found by a search that began in PBEsol, and a hydrogen-like model with a calculated band mass of 0.88 free-electron masses binds it by roughly 0.16 eV.", "At a charge of +1, it has 1 Si at 2.19 Å and 3 Ag at 2.47 to 2.65 Å, where O had 1 Si at 1.65 Å and 3 Ag at 2.20 to 2.47 Å.", "By these energies the crystal can't form from O₂ at 1000 K and 1 bar (−1.10 eV for O), so the growth that needs the least of that gas is taken, whether or not it is the best.", "At a charge of −1 the extra electrons spread widely from each of the search's usual starting structures that settled in PBEsol, whose conduction band lies too low. So three distorted starting structures were relaxed again at a k-point where that band lies 0.59 eV higher. None gave a settled structure with those electrons localised in the gap. A DX centre isn't ruled out.", "The supercell's shape and volume were held, and the strain around this Cl reaches its images, so the formation energies may be too high or too low.", "With so narrow a gap in r²SCAN the bands are far from parabolic, so the band mass is rough, and so is a shallow level's depth. Only the nearest neighbours are listed, so longer bonds may be left out."]}, "run_times": {"this_property": ["Our DFT code, r²SCAN single point (32 atoms, 32 k-points): 19 s on 4 vCPUs (AMD EPYC).", "Our DFT code, HSE06 single point, 2 runs (32 atoms, 32 k-points): 2.8 to 3.0 min each on 16 vCPUs (AMD EPYC).", "Our DFT code, HSE06 single point with band energies (32 atoms, 32 k-points, bands at 3 k-points): 2.7 min on 32 vCPUs (AMD EPYC).", "Our DFT code, r²SCAN single point with band energies (32 atoms, 75 k-points, bands at 4 k-points): 11 s on 16 vCPUs (AMD EPYC).", "Our DFT code, r²SCAN DFPT permittivity and Born charges with their ground state (32 atoms, 3×3×3 k-mesh): 12 min on 16 vCPUs (AMD EPYC).", "Our DFT code, r²SCAN DFPT Γ-point phonons with their ground state (32 atoms, 3×3×3 k-mesh): 43 min on 16 vCPUs (AMD EPYC).", "pydefect, finite-size charge corrections, 9 runs: 2 to 3 s each on 4 vCPUs (AMD EPYC), summing to 24 s.", "Our DFT code, r²SCAN single point, 2 runs (64 atoms, 1 k-point): 25 s (charged cell) and 69 s on 4 vCPUs (Intel Xeon).", "Its runs, timed or not, include those on the perfect crystal, and any on an element, but not those behind its hull of competing phases."]}}